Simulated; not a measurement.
{"formula": "Y3TaO7", "space_group": "C222_1", "property": "point defect", "of": {"defect": "Ta vacancy"}, "method": {"name": "r²SCAN supercell at one k-point, searched from several starting structures in PBEsol, corrected for its size, and set against HSE06's band edges", "program": "VASP 6.6.1, with our DFT code for the band edges and the permittivity, and pydefect 0.10.1 for the correction", "known_error": "This sort of defect wasn't checked systematically, but donors' levels deeper than 0.1 eV were 0.4 eV from measured ones on average, and anion vacancies' 0.6 eV; formation energies were 0.5 eV off for Schottky and Frenkel pairs, nearly all in halides, and a like calculation of neutral oxygen vacancies was 0.8 eV off."}, "notes": ["Charges from +3 to −5 were calculated, in a supercell of 66 atoms whose images lie 9.8 Å apart. There, at one mean-value k-point, away from Γ, VASP relaxed 78 defect structures with PBEsol, and then, with r²SCAN, the best at each charge that the defect held. A relaxation stops, often at its first step in the second functional, once it is predicted to gain under 4 meV more in the first or 8 meV in the second, and that gain is counted. One that runs out of steps may have up to 50 meV left. The size correction (after Kumagai and Oba) uses a static permittivity of 22 to 24 by axis.", "The band edges are HSE06's, by our DFT code, 5.1 eV apart. Aligned by the mean electrostatic potential, HSE06's valence-band top lies 0.73 eV below r²SCAN's, and its conduction-band bottom 0.34 eV above r²SCAN's, whose gap is 4.08 eV with the supercell's settings. These values leave out spin–orbit coupling, which narrows the ground state's gap by 0.07 eV. Unless it is said below, a deep level stays put while those edges move, so its depth changes by that edge's shift.", "Each charge's spin was chosen at a k-point that splits degenerate levels, and in PBEsol unless another came close there, so a higher one may be the true one. Only the nearest neighbours are listed, so longer bonds may be left out.", "The remaining notes are on the crystal's structure and ground state.", "In a wide-gap oxide of Ti, V, Nb, Ta, Mo or W, the gap in r²SCAN is typically 0 to 15% below the measured edge of absorption, by our tests."], "caution": "Some of these results are doubtful; see the notes after them.", "values": {"stable_charges": null, "transition_levels": null, "formation_energy_with_fermi_level_at_valence_band_top_eV": null, "formation_energy_with_fermi_level_in_mid_gap_eV": null}, "structure": {"cell": {"a": 7.505, "b": 10.491, "c": 7.432}, "sites": [["Y", "4a", -0.0324, 0, 0], ["Y", "8c", 0.2328, 0.2675, 0.2579], ["Ta", "4a", 0.4982, 0, 0], ["O", "4b", 0, 0.1396, 0.25], ["O", "4b", 0, 0.433, 0.25], ["O", "4b", 0, 0.8712, 0.25], ["O", "8c", 0.1804, 0.3717, 0.5425], ["O", "8c", 0.2046, 0.3772, 0.9755]], "relaxed_in": "r²SCAN", "starting_structure": "a measured one from the Crystallography Open Database"}, "ground_state": {"method": "r²SCAN", "program": "our DFT code", "energy_above_hull_meV_per_atom": 0, "magnetic_order": "none"}, "notes_on_the_results": {"notes": ["The defect's levels aren't settled, since at a charge of +1 a run didn't finish or didn't settle.", "The study goes on without counting those runs of the defect, so none of the numbers below is settled. That leaves no calculated state at a charge of +1, though one there may be stable. It may lie far lower, so any formation energy below may be far too high, and any charge beyond those that were calculated is a guess. As the Fermi level rises through the gap, the defect's charge goes from +3 to +2, then 0, then −2, then −5. (+3/+2) lies 0.71 eV above the valence-band top and 4.43 eV below the conduction-band bottom. (+2/0) isn't settled: at a charge of +1, a state that holds its electron may be missing. Whatever that state's energy, the charges +2 and 0 cross 1.36 eV above the valence-band top and 3.79 eV below the conduction-band bottom. The charge of 0 may not be stable at all, since the state at a charge of +1 may lie lower. (0/−2) isn't settled: at a charge of −1, a further hole may well be held like the one before it, but this method can't show by how much. Whatever that state's energy, the charges 0 and −2 cross 1.45 eV above the valence-band top and 3.70 eV below the conduction-band bottom. The charge of 0 may not be stable at all, since the state at a charge of −1 may lie lower. (−2/−5) lies 2.29 eV above the valence-band top and 2.86 eV below the conduction-band bottom. It takes more than one electron at once (negative U), and there the charge −3 lies 0.24 eV higher and −4 lies 0.10 eV higher with its hole self-trapped (and its self-interaction taken out).", "At a charge of −5, its 6 nearest O (at first 1.93 to 2.02 Å away) move by up to 0.5 Å outwards. At a charge of −2, with one unpaired electron and 92% of the atoms' spin on two O, one O atom nearby moves 1.0 Å, and then has 1 O at 1.35 Å, while 2 other O atoms move 0.7 to 0.8 Å. At a charge of 0, with one unpaired electron and 67% of the atoms' spin on two O, one O atom nearby moves 2.8 Å, into the empty site, and then has 2 O at 1.38 Å. At a charge of +2, with one unpaired electron and 47% of the atoms' spin on one O, one O atom nearby moves 2.8 Å, into the empty site, and then has 2 O at 1.38 Å, and 5 atoms have between them formed 3 O–O bonds of 1.37 to 1.52 Å. At a charge of +3, with two unpaired electrons and 81% of the atoms' spin on two O, one O atom nearby moves 1.2 Å away from the site, and then has 1 O at 1.51 Å, while 2 other O atoms move 0.9 to 1.2 Å, and 6 atoms have between them formed 3 O–O bonds of 1.25 to 1.51 Å.", "Formation energy, not settled: 2.92 eV with the Fermi level in mid-gap (2.61 eV at the valence-band top and −9.94 eV at the conduction-band bottom), under the conditions of growth that favour the defect most, with a chemical potential, counted from the element at 0 K, of −9.08 eV for Ta, in equilibrium with O₂ gas at 1000 K and 1 bar and solid Y₂O₃ from the Materials Project. Under the conditions that favour it least, it costs 9.08 eV more. Where the energy is below zero, the defect would form until it had moved the Fermi level.", "At a charge of −2 the defect can capture an electron from the conduction-band bottom, which frees 2.62 eV. Its luminescence isn't settled, since its levels aren't, so these numbers are only for information. The atoms then move, by 2.6 amu^½ Å in mass-weighted distance, and give 1.29 eV to phonons, so the emission peaks at 1.34 eV. Of that relaxation, 0.37 eV is the correction for the cell's size, mostly for the ions' polarisation beyond it. The motion and its forces are only those within the cell. By the forces that set off that motion, the phonons' mean energy is 88 meV, and so the Huang–Rhys factor is 15. That makes the band 0.79 eV wide at half its height in the cold, and 0.82 eV at 300 K. The two states' parabolas cross 0.35 eV up, which is the classical barrier to capture without light. Any error in HSE06's gap passes into these energies. This capture is at the level (−2/−3), 2.52 eV above the valence-band top and 2.62 eV below the conduction-band bottom. That isn't among the levels above, since the state at a charge of −3 misses being stable by 0.24 eV where it comes nearest. In that state, one O atom nearby moves 1.0 Å, and then has 1 O at 1.48 Å, while 2 other O atoms move 0.7 to 0.8 Å.", "At a charge of −3 or above, the vacancy's holes can bond the anions around it in many ways. So further starting structures brought those anions together, or moved one towards the empty site. The most promising new structures, if any, were also relaxed in r²SCAN, and count where it finds them clearly lower. A still lower one isn't ruled out. At a charge of −5 the correction for the cell's size is 3.0 eV. It takes the charge as a point, and hasn't been tested here at so high a charge, so what rests on that state is less sure than usual.", "These further numbers aren't settled. A state at a charge of −1 isn't counted, since this method can't put a further, loosely held hole on the same footing as the trapped first one. If it is counted, then by r²SCAN's own states, at +3, +2, 0, −1, −2, −3, −4 and −5, without the trapped one, the metastable (−1/−2) lies 1.32 eV above the valence-band top.", "Another form of this crystal is 1 meV per atom lower, so this one may be unstable to a distortion that this supercell can't hold."]}, "run_times": {"this_property": ["Our DFT code, r²SCAN single point (22 atoms, 36 k-points): 15 s on 4 vCPUs (AMD EPYC).", "Our DFT code, HSE06 single point with band energies (22 atoms, 3×3×3 k-mesh, bands at 4 k-points): 82 s on 16 vCPUs (AMD EPYC).", "Our DFT code, r²SCAN single point with band energies (22 atoms, 64 k-points, bands at 4 k-points): 20 s on 4 vCPUs (AMD EPYC).", "Our DFT code, r²SCAN DFPT Γ-point phonons, permittivity and Born charges with their ground state (22 atoms, 36 k-points, further k-points of its own for the field's response): 81 s on 16 vCPUs (AMD EPYC).", "pydefect, finite-size charge corrections, 104 runs: 2 to 4 s each on 4 vCPUs, summing to 4.0 min.", "Its runs, timed or not, include those on the perfect crystal, and any on an element, but not those behind its hull of competing phases."]}}